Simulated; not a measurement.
{"formula": "LiTi2(PO4)3", "space_group": "R-3c", "property": "phonon spectrum", "method": {"name": "harmonic phonons by finite displacements in r²SCAN", "program": "The DFT code for the forces and phonopy 4.13 for the interpolation, with our own scripts for the force constants and sums", "known_error": "In our tests of r²SCAN on insulators without moments, the highest optical frequency at Γ, without any longitudinal shift, was typically 1.3% from the measured one (91 crystals) and the entropy at 298 K 1.2% (62), with nine in ten within about 6 and 4%, but one soft polar mode was 30% too low."}, "notes": ["The force constants are from frozen waves at 4 distinct wavevectors, on a superlattice that is at least 17 Å across.", "The LO–TO splitting is from Born charges and ε∞ found by perturbation theory with r²SCAN.", "The optical frequencies at Γ are without the shift of the longitudinal modes.", "The sums over the modes are given whether or not the crystal survives to each temperature, and leave out anharmonicity and thermal expansion.", "An instability between the calculated wavevectors could be missed, as could a weak one to a uniform strain.", "The Debye temperature is that of a Debye spectrum with the same mean frequency, and can lie far from the usual one, which rests on the sound waves.", "The dispersion's lines are in the reciprocal axes of the conventional cell, and run from Γ up to the wave that doubles the primitive cell. A point with * is interpolated, which is least sure for the lowest branches, and can make a real mode imaginary. At ζ = 0 the longitudinal modes have their shift for that direction. Only the lowest and the highest modes are listed, and … stands for the rest.", "Wavevectors q are in the reciprocal axes of the conventional cell.", "The remaining notes are on the crystal's structure and ground state.", "The gap in r²SCAN is typically 20 to 30% too narrow, by our tests."], "values": {"has_imaginary_modes": false, "highest_frequency_cm-1": 1254, "optical_frequencies_at_gamma_cm-1": [84, 84, 94, 94, 96, 96, 96, 117, 117, 139, 139, 146, 163, 173, 174, 182, 192, 192, 193, 193, 198, 198, 222, 222, 225, 235, 238, 244, 244, 250, 273, 275, 275, 282, 282, 291, 293, 293, 302, 307, 312, 312, 341, 341, 349, 349, 358, 359, 359, 368, 368, 374, 390, 424, 429, 429, 440, 440, 440, 446, 450, 450, 502, 537, 537, 540, 540, 551, 559, 567, 576, 576, 582, 582, 599, 630, 646, 646, 671, 671, 690, 977, 977, 980, 980, 994, 994, 995, 995, 1003, 1005, 1005, 1011, 1011, 1024, 1037, 1056, 1056, 1060, 1061, 1061, 1084, 1205, 1207, 1217], "highest_longitudinal_frequency_at_gamma_cm-1": 1254, "frequencies_at_zone_boundary_cm-1": {"q = (1/2, 0, 1/2)": [55, 55, 88, 88, 92, 92, 94, 94, 108, 108, 120, 120, 124, 124, 150, 150, 171, 171, 186, 186, 191, 191, 203, 203, 215, 215, 225, 225, 237, 237, 246, 246, 253, 253, 275, 275, 278, 278, 290, 290, 302, 302, 310, 310, 327, 327, 345, 345, 357, 357, 365, 365, 377, 377, 403, 403, 429, 429, 440, 440, 442, 442, 452, 452, 470, 470, 542, 542, 555, 555, 565, 565, 574, 574, 583, 583, 586, 586, 647, 647, 659, 659, 675, 675, 977, 977, 979, 979, 995, 995, 997, 997, 1005, 1005, 1012, 1012, 1026, 1026, 1053, 1053, 1060, 1060, 1072, 1072, 1200, 1200, 1217, 1217], "q = (0, 0, 3/2)": [74, 74, 74, 74, 95, 95, 95, 95, 101, 101, 127, 127, 128, 128, 128, 128, 173, 173, 183, 183, 183, 183, 208, 208, 227, 227, 227, 227, 228, 228, 257, 257, 257, 257, 280, 280, 281, 281, 281, 281, 310, 310, 319, 319, 319, 319, 341, 341, 352, 352, 352, 352, 396, 396, 396, 396, 414, 414, 440, 440, 441, 441, 441, 441, 488, 488, 551, 551, 551, 551, 564, 564, 583, 583, 585, 585, 585, 585, 654, 654, 654, 654, 676, 676, 977, 977, 977, 977, 992, 992, 992, 992, 1010, 1010, 1010, 1010, 1025, 1025, 1060, 1060, 1060, 1060, 1069, 1069, 1170, 1170, 1240, 1240], "q = (0, 1/2, 1)": [75, 84, 84, 85, 90, 91, 92, 94, 111, 112, 115, 122, 122, 126, 129, 134, 147, 159, 168, 171, 183, 186, 186, 192, 205, 212, 236, 237, 240, 246, 249, 253, 271, 273, 280, 282, 288, 293, 296, 297, 306, 311, 315, 319, 325, 327, 330, 331, 353, 358, 358, 364, 375, 377, 387, 407, 413, 427, 429, 435, 444, 445, 446, 454, 462, 484, 535, 543, 546, 554, 562, 562, 570, 573, 574, 581, 585, 602, 643, 651, 658, 664, 677, 678, 978, 978, 979, 981, 993, 995, 996, 996, 1003, 1010, 1013, 1017, 1019, 1021, 1052, 1057, 1058, 1061, 1069, 1071, 1172, 1205, 1215, 1236]}, "dispersion_cm-1": {"(ζ, 0, 0)": {"ζ = 0": [0, 0, 0, 84, 85, 94, 94, 96, 96, 97, 117, 118, 139, 139, 146, 163, 173, 174, 182, "…", 1084, 1204, 1205, 1207, 1217], "ζ = 3/4*": [67, 75, 75, 82, 88, 92, 93, 99, 104, 105, 115, 120, 122, 139, 145, "…", 1073, 1164, 1193, 1226, 1240], "ζ = 3/2": [75, 84, 84, 85, 90, 91, 92, 94, 111, 112, 115, 122, 122, 126, 129, "…", 1071, 1172, 1205, 1215, 1236]}, "(ζ, ζ, 0)": {"ζ = 0": [0, 0, 0, 84, 85, 94, 94, 96, 96, 97, 117, 118, 139, 139, 146, 163, 173, 174, 182, "…", 1084, 1204, 1205, 1207, 1217], "ζ = 1/3*": [60, 69, 73, 77, 87, 92, 93, 94, 104, 104, 110, 113, 128, 144, 144, "…", 1073, 1186, 1205, 1213, 1228], "ζ = 1/2": [75, 84, 84, 85, 90, 91, 92, 94, 111, 112, 115, 122, 122, 126, 129, "…", 1071, 1172, 1205, 1215, 1236]}, "(0, 0, ζ)": {"ζ = 0": [0, 0, 0, 84, 84, 94, 94, 96, 96, 96, 117, 117, 139, 139, 149, 163, 173, 182, 183, 192, 192, 193, 193, 198, 198, "…", 1084, 1119, 1207, 1217, 1254], "ζ = 3/4*": [50, 50, 68, 83, 83, 87, 87, 99, 99, 102, 114, 114, 137, 142, 148, 148, 161, 173, 173, 182, 191, 191, 203, "…", 1078, 1136, 1198, 1225, 1251], "ζ = 3/2": [74, 74, 74, 74, 95, 95, 95, 95, 101, 101, 127, 127, 128, 128, 128, 128, 173, 173, 183, 183, 183, 183, 208, 208, 227, 227, 227, 227, 228, 228, 257, 257, 257, 257, 280, 280, 281, 281, 281, 281, 310, 310, 319, 319, 319, 319, "…", 1025, 1025, 1060, 1060, 1060, 1060, 1069, 1069, 1170, 1170, 1240, 1240]}}, "density_of_states": {"bin_width_cm-1": 100, "percent_of_modes": [7, 14, 16, 14, 10, 11, 6, 0, 0, 7, 11, 1, 2]}, "mean_frequency_cm-1": 492, "mean_frequency_by_element_cm-1": {"Li": 186, "Ti": 329, "P": 643, "O": 507}, "debye_temperature_of_the_mean_frequency_K": 944, "widest_gap_cm-1": 285, "branch_groups": [{"branches": 66, "range_cm-1": [0, 507], "kinetic_energy_percent": {"O": 67, "Ti": 15}}, {"branches": 12, "range_cm-1": [535, 602], "kinetic_energy_percent": {"O": 58, "P": 32}}, {"branches": 6, "range_cm-1": [630, 690], "kinetic_energy_percent": {"O": 62, "P": 29}}, {"branches": 4, "range_cm-1": [975, 981], "kinetic_energy_percent": {"O": 63, "P": 37}}, {"branches": 10, "range_cm-1": [990, 1037], "kinetic_energy_percent": {"O": 61, "P": 38}}, {"branches": 6, "range_cm-1": [1052, 1084], "kinetic_energy_percent": {"O": 96}}, {"branches": 4, "range_cm-1": [1119, 1254], "kinetic_energy_percent": {"O": 67, "P": 33}}], "zero_point_energy_meV_per_atom": 91.6, "vibrational_free_energy_meV_per_atom": {"50 K": 91, "100 K": 90, "200 K": 83, "298 K": 69, "600 K": -3, "1000 K": -151}, "vibrational_entropy_J_per_K_mol_atoms": {"50 K": 1.0, "100 K": 3.9, "200 K": 10.3, "298 K": 16.1, "600 K": 29.4, "1000 K": 41.0}, "isochoric_heat_capacity_J_per_K_mol_atoms": {"50 K": 2.3, "100 K": 6.4, "200 K": 12.5, "298 K": 16.2, "600 K": 21.5, "1000 K": 23.5}, "isochoric_specific_heat_at_298_K_J_per_g_K": 0.754, "mean_on_site_force_constant_N_per_m": {"Li": 21, "Ti": 398, "P": 981, "O": 351}, "rms_displacement_along_one_axis_at_298_K_Å": {"Li": 0.278, "Ti": 0.069, "P": 0.069, "O": 0.1}, "rms_displacement_along_one_axis_at_0_K_Å": {"Li": 0.137, "Ti": 0.039, "P": 0.039, "O": 0.06}, "rms_displacement_by_axis_at_298_K_Å": {"Li": {"c": 0.133, "perpendicular to c": 0.327}, "Ti": {"c": 0.068, "perpendicular to c": 0.069}, "P": {"c": 0.077, "perpendicular to c": 0.065}, "O": {"c": 0.102, "perpendicular to c": 0.099}}}, "structure": {"cell": {"a": 8.546, "c": 20.785}, "sites": [["Li", "6b", 0, 0, 0], ["Ti", "12c", 0, 0, 0.1409], ["P", "18e", 0.2909, 0, 0.25], ["O", "36f", 0.0009, 0.1878, 0.1899], ["O", "36f", 0.0233, 0.1879, 0.9203]], "relaxed_in": "r²SCAN", "starting_structure": "a measured one from the Crystallography Open Database"}, "ground_state": {"method": "r²SCAN", "program": "dft", "energy_above_hull_meV_per_atom": 0, "magnetic_order": "none"}, "notes_on_the_results": {"notes": ["The zone's boundary is listed only where a wave doubles the cell. The softest mode there has 61% of its kinetic energy on O, 20% on P and 14% on Ti. Li moves furthest."]}, "run_times": {"this_property": ["r²SCAN single point (36 atoms, 4×4×4 k-mesh): 32 s on 4 vCPUs (AMD EPYC).", "r²SCAN single point, 85 runs: from 20 s (36 atoms, 4×4×4 k-mesh) to 79 s (72 atoms, 32 k-points) on 16 vCPUs, summing to 67 min.", "r²SCAN DFPT permittivity and Born charges with their ground state (36 atoms, 50 k-points, further k-points of its own for the field's response): 29 s on 16 vCPUs (AMD EPYC).", "phonopy, phonon spectrum and thermal properties from given force constants (36 atoms): 15 s on 4 vCPUs (Intel Xeon).", "phonopy, phonon density of states from given force constants (36 atoms): 3 s on 4 vCPUs (Intel Xeon).", "phonopy, phonon dispersion from given force constants (36 atoms): 2 s on 4 vCPUs (Intel Xeon).", "Together these used 18 vCPU-hours."]}}